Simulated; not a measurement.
{"formula": "TaV5Pt2", "space_group": "P-4m2", "property": "a calculation that gave no result", "of": {"calculation": "magnetocrystalline anisotropy", "settings": {"functional": "r2SCAN", "self-consistent": false}}, "method": {"name": "magnetocrystalline anisotropy, for the crystal as relaxed in r²SCAN", "program": "dft"}, "notes": ["The remaining notes are on the crystal's structure and ground state.", "r²SCAN can give a metal moments that are too large, or that the real one lacks, and can choose the wrong order."], "structure": {"cell": {"a": 4.854, "c": 4.917}, "sites": [["Ta", "1a", 0, 0, 0], ["V", "1d", 0, 0, 0.5], ["V", "4k", 0.2489, 0.5, 0.2565], ["Pt", "2g", 0, 0.5, 0.7475]], "relaxed_in": "r²SCAN", "starting_structure": "a calculated one from the Open Quantum Materials Database"}, "ground_state": {"method": "r²SCAN", "program": "dft", "energy_above_hull_meV_per_atom": 10, "magnetic_order": "antiferromagnetic"}, "notes_on_the_results": {"notes": ["The anisotropy is not settled, since the spins' response to spin–orbit coupling comes out unstable. An unstable response may be the method's fault, or the calculated collinear order may be no minimum."]}, "run_times": {"this_calculation": ["r²SCAN single point with force-theorem magnetic anisotropy, stopped by an error, 3 runs (8 atoms, 384 k-points, spin-polarised): 74 s to 2.2 min each on 16 vCPUs (AMD EPYC), summing to 5.2 min."]}}